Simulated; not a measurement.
{"formula": "Mo2CoIr", "space_group": "Pmm2", "property": "plasma frequency and Fermi velocity", "method": {"name": "r²SCAN", "program": "The DFT code and BoltzTraP2 26.3.1", "known_error": "In our tests on 28 metals, its plasma frequencies missed the measured ones by 13% in the median and were mostly too high, most of all in the magnets Fe and FeSn, at 1.7 and 2.6 times the measured."}, "notes": ["BoltzTraP2 interpolated the bands from 1980 irreducible k-points. The sums over the Fermi surface are at 300 K, without spin–orbit coupling. The plasma frequency is Drude's, unscreened. All electrons are taken to have one mean free path λ, which isn't calculated. Correlations that make electrons heavier are left out.", "These are the figures of the magnetic order that is given, and can change much with that order.", "The remaining notes are on the crystal's structure and ground state.", "r²SCAN puts the magnetic metals Cr, Fe and Co too low in energy beside many of their compounds, so one that has been made can seem unstable, most of all where that element is among its competing phases.", "r²SCAN can give a metal moments that are too large, or that the real one lacks, and can choose the wrong order."], "structure": {"cell": {"a": 2.729, "b": 4.361, "c": 4.719}, "sites": [["Mo", "1a", 0, 0, 0], ["Mo", "1b", 0, 0.5, 0.3502], ["Co", "1c", 0.5, 0, 0.4858], ["Ir", "1d", 0.5, 0.5, 0.8351]], "relaxed_in": "r²SCAN", "starting_structure": "a calculated one from the Alexandria database"}, "values": {"plasma_frequency_eV": 4.74, "rms_fermi_velocity_1e5_m_per_s": 3.97, "resistivity_times_mean_free_path_1e-16_ohm_m2": 9.44, "lowest_plasma_frequency_eV": 4.07, "highest_plasma_frequency_eV": 5.12, "resistivity_times_mean_free_path_along_best_axis_1e-16_ohm_m2": 8.11, "resistivity_times_mean_free_path_along_worst_axis_1e-16_ohm_m2": 12.1}, "ground_state": {"method": "r²SCAN", "program": "dft", "energy_above_hull_meV_per_atom": 95, "magnetic_order": "antiferromagnetic"}, "notes_on_the_results": {"notes": ["The plasma frequency is 5.12 eV along a, 4.96 along b and 4.07 along c, with a root mean square of 4.74. On their own k-mesh, these sums have 0.77 states per eV and atom at the Fermi level.", "The resistivity times λ is 8.11 × 10⁻¹⁶ Ω m² along a, 8.95 along b and 12.1 along c, with a harmonic mean of 9.44."]}, "run_times": {"this_property": ["r²SCAN single point with band energies, 10 runs (8 atoms, 2,048 k-points, spin-polarised): from 39 s to 3.3 min (both of those: bands at 660 k-points) on 16 vCPUs, summing to 15 min.", "BoltzTraP2, band interpolation and Boltzmann transport, 4 runs (8 atoms, 14 bands): from 6 s (128 irreducible k-points) to 28 s (1,980 irreducible k-points) on 4 vCPUs (AMD EPYC), summing to 51 s.", "Together these used 4.2 vCPU-hours."]}}